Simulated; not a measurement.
{"series": "Core levels of the products of the adsorption of NH2 on TiN(111)", "what_changes": "how the surface is ended", "about": "These values are gathered from the members' own records, and the series may have further members that aren't given here. A pair of members is compared in the methods that have both. The methods disagree on it if two put it in opposite orders, each by more than any stated margin, and it's otherwise too close to tell if one is within that margin. Signs are counted likewise. A percentage is null where the mean size is within the margin. Agreement between methods doesn't show that they're right.", "quantities": [{"quantity": "N 1s binding energy from the Fermi level, in eV", "methods_and_checks": ["Plane-wave PAW DFT in VASP 6.6.1, as the difference of total energies with and without a core hole, corrected on a surface for the hole's periodic images. Each functional takes the same structure, which r²SCAN+rVV10 in our DFT code relaxed, mostly from a learned potential's proposal. Each element's binding energies are tied to one measured line, so the functionals' agreement on their size shows little, and it's their changes between members that test them. The runs have a frozen core, and on our test molecules r²SCAN's 2p shifts of Al, Si, P and S were on average 6 to 7% larger than all-electron PySCF's, by up to 0.6 eV, and some metals' were off by as large a share or more. A small shift whose initial- and final-state parts nearly cancel can be off by a larger one. A member with unlike atoms of an element gives the sort that its note names. Unless the quantity names an element, that atom can be of another element from one member to the next, as the one that binds comes first. Outside metals each face has its own zero, its vacuum level, so a change of binding energy between faces includes that of their potentials, and spectra wouldn't show it as it stands. Members can differ in their site and coverage, and their own records have the known errors."], "members": [{"member": "TiN(111), with a full layer of NH in the places of the next N", "note": "1s of N in NH3 (which has no bond to the surface), bonded to 3 H; its own record has a doubt; its sort is unchecked against measurements", "r²SCAN": 399.88, "RPBE": 399.67, "PBEsol": 399.7}, {"member": "TiN(111), with a full layer of O in the places of the next N, and H on one O in three", "note": "1s of N in NH3 (which has no bond to the surface), bonded to 3 H; its own record has a doubt; its sort is unchecked against measurements", "r²SCAN": 400.84, "RPBE": 400.65, "PBEsol": 400.65}], "agreement": {"margin": 0.1, "all methods": {"on_each_member's_sign": {"agree": 2, "disagree": 0}, "on_each_pair's_order": {"agree": 1, "disagree": 0}}, "RPBE against r²SCAN": {"on_each_member's_sign": {"agree": 2, "disagree": 0}, "on_each_pair's_order": {"agree": 1, "disagree": 0}, "mean_difference": -0.2, "mean_absolute_difference_as_percent_of_the_mean_size": 0.0, "mean_absolute_difference_in_changes_between_members_as_percent_of_their_mean_size": 2.1}, "PBEsol against r²SCAN": {"on_each_member's_sign": {"agree": 2, "disagree": 0}, "on_each_pair's_order": {"agree": 1, "disagree": 0}, "mean_difference": -0.185, "mean_absolute_difference_as_percent_of_the_mean_size": 0.0, "mean_absolute_difference_in_changes_between_members_as_percent_of_their_mean_size": 1.0}}}]}